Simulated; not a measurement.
{"formula": "Rb2Ni3PdF12", "space_group": "R-3m", "property": "effective masses", "method": {"name": "r²SCAN+U without spin–orbit coupling or phonons, as the bare bands' conductivity masses, averaged over each edge's carriers at 300 K", "program": "The DFT code and BoltzTraP2 26.3.1"}, "notes": ["A carrier's mass is the harmonic mean over directions.", "The distance to the next band is the least at one k-point, among the states within 0.1 eV of the edge.", "The masses are averaged over magnetic domains.", "A density-of-states mass is that of one band with both spins which would hold as many carriers.", "The moments are held in their order, which a real crystal may have lost at 300 K. Another order, even of nearly the same energy, can halve or double a heavy mass.", "Values are capped at 50 mₑ. A heavier mass is only rough, and the interpolation's noise can make it far too light.", "These masses can depend strongly on the U, and with the same U two codes differed by a quarter in one of our tests. Real carriers in such a crystal may hop as small polarons, which are left out.", "Coordinates of k are in the reciprocal axes of the conventional cell.", "The remaining notes are on the crystal's structure and ground state.", "In our tests on five chlorides and bromides, the gap in r²SCAN with a U was up to 1.5 eV too narrow. We have tested no fluoride, whose gap may be several eV too narrow.", "r²SCAN+U can choose the wrong magnetic order, or give one to a crystal that really has none."], "caution": "Some of these results are doubtful; see the notes after them.", "structure": {"cell": {"a": 7.21, "c": 18.139}, "sites": [["Rb", "6c", 0, 0, 0.394], ["Ni", "9d", 0.5, 0, 0.5], ["Pd", "3a", 0, 0, 0], ["F", "18h", 0.1302, 0.8698, 0.9432], ["F", "18h", 0.1333, 0.8667, 0.1916]], "relaxed_in": "r²SCAN+U (U = 2.4 eV on Ni)", "starting_structure": "a calculated one from the Alexandria database"}, "values": {"electron_mass_mₑ": 7.8, "electron_masses_by_direction_mₑ": {"in the ab plane": 13, "along c": 4.3}, "electron_density_of_states_mass_mₑ": 13, "effective_density_of_conduction_states_at_300_K_per_cm3": 1.2e+21, "conduction_bottom_at": "zone-boundary point k = (0.5, 0, 0.5)", "distance_to_the_next_conduction_band_of_its_spin_eV": 0.0, "distance_to_the_conduction_bottom_of_the_other_spin_eV": 0.02, "hole_mass_mₑ": 2.9, "hole_masses_by_direction_mₑ": {"in the ab plane": 2.0, "along c": "over 50"}, "hole_density_of_states_mass_mₑ": 3.0, "effective_density_of_valence_states_at_300_K_per_cm3": 1.3e+20, "valence_top_at": "zone-boundary point k = (0, 0, 1.5)", "distance_to_the_next_valence_band_of_its_spin_eV": 0.29, "distance_to_the_valence_top_of_the_other_spin_eV": 0.23}, "ground_state": {"method": "r²SCAN+U", "program": "dft", "energy_above_hull_meV_per_atom": 56, "magnetic_order": "ferrimagnetic", "kind_of_order_is_decided_in_this_method": false}, "notes_on_the_results": {"notes": ["The conduction band comes within 0.02 eV of its bottom at the zone-boundary point k = (0, 0, 1.5) too.", "Holes, whose edge lies at the zone-boundary point k = (0, 0, 1.5): 1.97 mₑ in the ab plane and 130 along c, with a harmonic mean of 2.93. Their density-of-states mass, that of one band with both spins which would hold as many carriers as all their valleys do, is 2.97 mₑ. At the edge's own wavevector, the next band of its spin lies 0.37 eV lower. Among the states within 0.1 eV of the edge, that vertical distance falls to about 0.29 eV. The other spin's edge lies about 0.23 eV lower.", "The gap of these bands, 0.84 eV, is well under HSE06's, 1.87, but HSE06 can overstate the gaps of such compounds, so either may be the nearer.", "The remaining notes are on the crystal's structure and ground state.", "The magnetic order is undecided, since the lowest states are too close to rank with confidence."], "on_the_method": {"known_error": "We have no test on magnets or on bands as narrow as its electrons', whose masses depend strongly on the functional and the U, and whose real carriers often hop as small polarons."}}, "run_times": {"this_property": ["r²SCAN+U single point with band energies, 5 runs (18 atoms, 150 k-points, spin-polarised): from 45 s (bands at 68 k-points) to 81 s (bands at 320 k-points) on 16 vCPUs (Intel Xeon), summing to 5.4 min.", "BoltzTraP2, band interpolation and Boltzmann transport (18 atoms, 8 bands, 588 irreducible k-points): 7 s on 4 vCPUs (Intel Xeon).", "Together these used 87 vCPU-minutes."]}}